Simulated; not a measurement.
{"formula": "Th2Ag", "space_group": "I4/mcm", "property": "surface energy and work function", "of": {"face": "(1 1 0)", "termination": "half a plane of Ag, with Th at 1.03 Å beneath it as cut"}, "method": {"name": "r²SCAN on a slab", "program": "dft", "known_error": "In our r²SCAN tests, work functions were 0.2 eV too low on average and up to 0.7 (37 faces of 16 crystals), and five elements' mean surface energies within 21% of measurement; compounds' are untested."}, "notes": ["The surface stress is rough: in our test on one face of a metal, it went from 0.8 to 1.9 N/m with the mesh and the thickness.", "The cut leaves half of one plane on each side, and a face that ends in a whole plane can have very different values.", "The cut breaks 25.6 Th–Ag (3.23 Å) and 6.4 Th–Th (3.55 Å) bonds per nm², for the two new faces together.", "The slab is bare and stoichiometric. A learned potential (PET-OMat) chose its cut and starting positions, from which r²SCAN relaxed it. A reconstruction may have been missed, and no other thickness was tried.", "The values leave out spin–orbit coupling."], "structure": {"cell": {"a": 7.612, "c": 5.803}, "sites": [["Th", "8h", 0.1546, 0.6546, 0], ["Ag", "4a", 0, 0, 0.25]], "relaxed_in": "r²SCAN", "starting_structure": "a measured one from the Crystallography Open Database", "slab": {"atoms": 36, "thickness_A": 16.1, "surface_cell": {"a": 5.8, "b": 10.76, "gamma": 90.0}}}, "values": {"surface_energy_J_per_m2": 1.25, "work_function_eV": 3.42, "tensile_surface_stress_averaged_over_directions_N_per_m": 1.8, "outer_atoms_move_out_from_slab_middle_A": {"Ag": -0.05}}, "ground_state": {"method": "r²SCAN", "program": "dft", "energy_above_hull_meV_per_atom": 16, "magnetic_order": "none"}, "notes_on_the_results": {"notes": ["Another cut of this face gives 1.3 J/m², as the mean of its two sides.", "Another cut of this face gives 1.25 J/m², as the mean of its two sides."]}, "run_times": {"this_property": ["The learned potential PET-OMat, first guess at the structure, which DFT may not use (6 atoms): 6 s on 4 vCPUs (AMD EPYC).", "The learned potential PET-OMat, screening and relaxations of candidate slabs, 3 runs (at most 112 atoms): from 24 s (1 face) to 2.5 min (13 faces) on 16 vCPUs, summing to 3.4 min.", "r²SCAN relaxation in a fixed cell, 5 runs (cell with vacuum): from 41 s (18 atoms, 49 k-points, 5 steps) to 3.2 min (36 atoms, 24 k-points, 6 steps) on 16 vCPUs (AMD EPYC), summing to 7.4 min.", "r²SCAN single point, 7 runs: from 36 s (18 atoms, 100 k-points, cell with vacuum) to 3.5 min (36 atoms, 54 k-points, cell with vacuum) on 16 vCPUs (AMD EPYC), summing to 9.7 min.", "r²SCAN single point, 3 runs (6 atoms): from 65 s (1,215 k-points) to 98 s (1,242 k-points) on 4 vCPUs (AMD EPYC), summing to 3.8 min.", "Together these used 5.7 vCPU-hours.", "These runs were for 5 cuts of its faces together."]}}